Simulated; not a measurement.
{"formula": "Mg5In6", "space_group": "C2/m", "property": "relaxed structure and formation energy", "method": {"name": "r²SCAN", "program": "dft", "known_error": "On alloys and other crystals with few anions or none in our tests, it missed measured formation enthalpies by 0.05 eV per atom and volumes by 1.5% on average. Its competing phases and elements may have used any of our builds. Put on one zero, their energies agreed within 0.13 meV per atom in nine of ten, but about one magnetic run in fifty ended in another state."}, "notes": ["A learned potential took the relaxation's first steps, and DFT finished it. No distortion of lower symmetry was looked for, except any that an order of spins or orbitals brings, so the crystal may be unstable against one.", "The hull is built from a list of measured and predicted phases of these elements, in the same method. Most of those were relaxed by a learned potential and then loosely by DFT, which in a few left the potential's cell as it was.", "The states at the Fermi level are averaged over about 0.1 eV.", "A label such as Mg1 counts that element's sites, in the structure's order.", "The formation energy is relative to hcp Mg and tetragonal In."], "values": {"formation_energy_eV_per_atom": -0.073, "energy_above_hull_meV_per_atom": 55, "cohesive_energy_eV_per_atom": 2.16, "band_gap_eV": 0.0, "states_at_fermi_level_per_eV_per_atom": 0.4, "unenhanced_sommerfeld_coefficient_mJ_per_K2_per_mol_of_atoms": 0.93, "density_g_per_cm3": 5.13, "volume_Å3_per_atom": 23.85, "magnetic_order": "none", "dimensions_of_bonding": 3, "is_polar": false, "nearest_neighbours_Å": {"Mg–In": 3.06}, "neighbours": {"Mg1": "6 In (2 at 3.07 and 4 at 3.10 Å) and 6 Mg (4 at 3.20 and 2 at 3.29 Å) [cuboctahedron]", "Mg2": "8 In at 3.07 to 3.49 Å and 3 Mg (2 at 3.23 and 1 at 3.29 Å)", "Mg3": "6 In (2 at 3.06, 2 at 3.07 and 2 at 3.09 Å) and 5 Mg (2 at 3.20 and 3 at 3.23 Å)", "In1": "5 Mg at 3.07 Å and 5 In (1 at 3.12, 2 at 3.19 and 2 at 3.24 Å)", "In2": "6 Mg at 3.06 to 3.49 Å and 5 In at 3.11 to 3.45 Å"}, "lowest_mixture_of_other_formulas": [{"formula": "Mg3In4", "space_group": "Cmmm", "share_of_atoms": 0.636, "formation_energy_eV_per_atom": -0.123, "structure_is_by_analogy": true}, {"formula": "MgIn", "space_group": "P4/mmm", "share_of_atoms": 0.364, "formation_energy_eV_per_atom": -0.136, "structure_is_from": "the Materials Project"}], "energy_above_that_mixture_meV_per_atom": 55}, "structure": {"cell": {"a": 8.624, "b": 11.879, "c": 5.532, "beta": 112.22}, "sites": [["Mg", "2a", 0, 0, 0], ["Mg", "4g", 0, 0.2773, 0], ["Mg", "4h", 0, 0.1361, 0.5], ["In", "4i", 0.3065, 0, 0.8449], ["In", "8j", 0.1931, 0.3613, 0.6496]], "relaxed_in": "r²SCAN", "before_relaxation": {"source": "a calculated one from the Alexandria database", "space_group": "C2/m", "cell": {"a": 8.353, "b": 12.341, "c": 5.713, "beta": 113.23}, "sites": [["Mg", "2a", 0, 0, 0], ["Mg", "4g", 0, 0.2781, 0], ["Mg", "4h", 0, 0.1417, 0.5], ["In", "4i", 0.3062, 0, 0.8282], ["In", "8j", 0.1931, 0.3656, 0.6602]]}}, "notes_on_the_results": {"notes": ["Another structure of this formula, one from Alexandria in space group C2/m too but with its atoms arranged differently, lies 33 meV per atom below the crystal. That structure has a formation energy of −0.106 eV per atom and 23.9 Å³ per atom, and is listed with 11 atoms in its primitive cell. On its own mesh of k-points, that structure's gap is zero in r²SCAN.", "No moments survive from a start with parallel spins."]}, "run_times": {"relaxation_and_ground_state": ["The learned potential PET-MAD, first guess at the structure, which DFT may not use (11 atoms): 11 s on 4 vCPUs (Intel Xeon).", "r²SCAN single point, 2 runs (11 atoms): 13 s (144 k-points, light settings) and 21 s (45 k-points, spin-polarised) on 4 vCPUs (Intel Xeon).", "r²SCAN single point, 2 runs (11 atoms): 9 s (144 k-points, spin-polarised, light settings) and 14 s (320 k-points) on 16 vCPUs (Intel Xeon).", "r²SCAN relaxation, 2 runs (11 atoms): 14 s (175 k-points, 5 steps) and 30 s (320 k-points, 7 steps) on 16 vCPUs (Intel Xeon).", "r²SCAN single point with band energies (11 atoms, 175 k-points, bands at 257 k-points): 20 s on 16 vCPUs (Intel Xeon).", "Together these used 26 vCPU-minutes."]}}